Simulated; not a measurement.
{"formula": "LaSc2Ir2", "space_group": "I4/mmm", "property": "Bader charges", "method": {"name": "r²SCAN, with Bader's analysis of the density", "program": "our DFT code", "known_error": "In our tests on over 100 crystals, our DFT code's and VASP's mean charges of an element differed by 0.01 e in the median, and by about 0.3 e at most, in perchlorates, where our DFT code's match a calculation with all the electrons."}, "notes": ["A Bader charge is not an oxidation state: in a salt it's usually smaller, and in an alloy it also counts how the atoms share the space.", "Our own script averages the atoms' charges, and gives any maximum of the density on a bond between two like atoms of a non-metal or metalloid to those atoms.", "Electrons between the atoms, as in an electride, count as an atom's unless the density has a maximum there.", "The values leave out spin–orbit coupling."], "values": {"mean_charges_e": {"La": 1.54, "Sc": 1.44, "Ir": -2.21}, "mean_basin_volumes_Å3": {"La": 22.8, "Sc": 11.6, "Ir": 32.1}}, "structure": {"cell": {"a": 4.312, "c": 11.84}, "sites": [["La", "2a", 0, 0, 0], ["Sc", "4d", 0, 0.5, 0.25], ["Ir", "4e", 0, 0, 0.3885]], "relaxed_in": "r²SCAN", "starting_structure": "a calculated one from the Alexandria database"}, "ground_state": {"method": "r²SCAN", "program": "our DFT code", "energy_above_hull_meV_per_atom": 36, "magnetic_order": "none"}, "run_times": {"this_property": ["Our DFT code, r²SCAN single point with Bader charges (5 atoms, 864 k-points): 14 s on 4 vCPUs (AMD EPYC)."]}}